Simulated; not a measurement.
{"formula": "AgHfO(AsO4)", "space_group": "C2/c", "property": "band gap under pressure", "method": {"name": "r²SCAN, from cells of slightly less and more volume with the shape and atoms relaxed, at 0 K", "program": "dft", "known_error": "In our tests of r²SCAN on nine mostly stiff crystals without moments, the gap's dE/d ln V was on average 1.0 eV from the measured one and its dE/dP 7 meV per GPa, though a soft crystal's error per GPa can be many times that."}, "notes": ["The slopes leave out spin–orbit coupling, which can change them.", "The remaining notes are on the crystal's structure and ground state.", "r²SCAN puts Cu's and Ag's filled d levels too high, so such a compound's gap is typically 0.8 to 1.5 eV too narrow, and can close."], "caution": "Some of these results are doubtful; see the notes after them.", "values": {"gap_slope_with_pressure_meV_per_GPa": -30.9, "gap_slope_with_log_volume_eV": 2.25, "least_direct_gap_slope_with_log_volume_eV": 2.25, "hydrostatic_bulk_modulus_GPa": 72.9}, "structure": {"cell": {"a": 7.156, "b": 8.985, "c": 7.628, "beta": 115.67}, "sites": [["Ag", "4e", 0, 0.3226, 0.25], ["Hf", "4a", 0, 0, 0], ["As", "4e", 0, 0.6762, 0.25], ["O", "4e", 0, 0.0709, 0.25], ["O", "8f", 0.0878, 0.2169, 0.6196], ["O", "8f", 0.1858, 0.4387, 0.9025]], "relaxed_in": "r²SCAN", "starting_structure": "a calculated one from the Alexandria database"}, "ground_state": {"method": "r²SCAN", "program": "dft", "energy_above_hull_meV_per_atom": 22, "band_gap_eV": 2.48, "band_gap_with_spin_orbit_eV": 2.43, "magnetic_order": "none"}, "notes_on_the_results": {"notes": ["With 2% less and more volume (steps of 0.02 in ln V), and the shape and atoms relaxed, the pressure changes by +1.53 and −1.39 GPa, which is a bulk modulus of 72.9 GPa. Each 1% of volume changes a by 0.82%, b by −0.02% and c by 0.40%, and the angles too.", "The r²SCAN gap changes by −46 meV when squeezed and by +44 meV when stretched, so dE/d ln V is 2.25 eV and dE/dP is −30.9 meV per GPa.", "The gap stays direct, so the least direct gap has nearly the same slope.", "Its elastic constants didn't settle whether the structure is mechanically stable, and these results are for it with its symmetry kept."]}, "run_times": {"this_property": ["r²SCAN relaxation in a fixed cell, 7 runs (16 atoms, 175 k-points): from 14 s (3 steps) to 32 s (4 steps) on 16 vCPUs, summing to 2.8 min.", "r²SCAN single point with band energies, 3 runs (16 atoms, 45 k-points): from 8 s (bands at 58 k-points) to 9 s (bands at 59 k-points) on 16 vCPUs (AMD EPYC), summing to 25 s.", "Together these used 51 vCPU-minutes."]}}